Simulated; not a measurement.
{"formula": "Mg3HgTe4", "space_group": "P-43m", "property": "point defect", "of": {"defect": "Te on Hg's site"}, "method": {"name": "r²SCAN+rVV10 supercell at one k-point, searched from several starting structures in PBEsol, corrected for its size, and set against HSE06's band edges", "program": "VASP 6.6.1, with our DFT code for the band edges and the permittivity, and pydefect 0.10.1 for the correction", "known_error": "This sort of defect wasn't checked systematically, but donors' levels deeper than 0.1 eV were 0.4 eV from measured ones on average, and anion vacancies' 0.6 eV; formation energies were 0.5 eV off for Schottky and Frenkel pairs, nearly all in halides, and a like calculation of neutral oxygen vacancies was 0.8 eV off."}, "notes": ["Charges from +4 to −2 were calculated, in a supercell of 48 atoms whose images lie 11.2 Å apart. There, at one mean-value k-point, away from Γ, VASP relaxed 26 defect structures with PBEsol, and then, with r²SCAN+rVV10, the best at each charge that the defect held. A relaxation stops, often at its first step in the second functional, once it is predicted to gain under 4 meV more in the first or 8 meV in the second, and that gain is counted. One that runs out of steps may have up to 50 meV left. The size correction (after Kumagai and Oba) uses a static permittivity of 10.0.", "The remaining notes are on the crystal's structure and ground state.", "The gap in r²SCAN+rVV10 is typically 20 to 30% too narrow, by our tests.", "With spin–orbit coupling a gap in r²SCAN+rVV10 is usually too narrow, so it needn't be nearer the real one than the gap without."], "caution": "Some of these results are doubtful; see the notes after them.", "structure": {"cell": {"a": 6.459}, "sites": [["Mg", "3c", 0, 0.5, 0.5], ["Hg", "1a", 0, 0, 0], ["Te", "4e", 0.2538, 0.2538, 0.2538]], "relaxed_in": "r²SCAN+rVV10", "starting_structure": "a calculated one, made by putting other elements into a structure from the Materials Project or the Crystallography Open Database and relaxing it with the learned potential PET-OMat"}, "values": {"host_band_gap_eV": 1.99, "stable_charges": [2, 1, 0, -2], "further_charges_may_be_stable": true, "transition_levels": [{"charges": "+2/+1", "above_valence_band_eV": 0.4, "below_conduction_band_eV": 1.59}, {"charges": "+1/0", "above_valence_band_eV": 0.71, "below_conduction_band_eV": 1.27}, {"charges": "0/-2", "above_valence_band_eV": 1.71, "below_conduction_band_eV": 0.27}], "formation_energy_with_fermi_level_at_valence_band_top_eV": {"+3": 1.32, "+2": 0.53, "+1": 0.93, "0": 1.64, "-1": 3.37, "-2": 5.06}, "formation_energy_with_fermi_level_in_mid_gap_eV": 1.64, "growth_for_these_energies": {"favours_the_defect": "most", "chemical_potentials_from_elements_at_0_K_eV": {"Te": -0.09, "Hg": -0.23}, "in_equilibrium_with": ["the phases into which the crystal would decompose, in its place", "solid HgTe from the Materials Project", "solid MgTe from the Materials Project", "solid MgTe₂ from the Materials Project"]}, "opposite_growth": {"chemical_potentials_from_elements_at_0_K_eV": {"Te": -0.32, "Hg": 0.0}, "in_equilibrium_with": ["the phases into which the crystal would decompose, in its place", "elemental Hg", "solid HgTe from the Materials Project"], "adds_to_formation_energy_eV": 0.47}, "unpaired_electrons": {"+2": 0, "+1": 1, "0": 0, "-2": 0}, "capture_of_a_carrier": {"charge_before": 1, "captures": "electron", "zero_phonon_line_eV": 1.27, "relaxation_energy_eV": 0.53, "mean_phonon_energy_meV": 18, "huang_rhys_factor": 29.0, "classical_barrier_to_nonradiative_capture_eV": 0.26, "emission_peak_if_radiative_eV": 0.74, "emission_width_at_300_K_eV": 0.4}}, "ground_state": {"method": "r²SCAN+rVV10", "program": "our DFT code", "energy_above_hull_meV_per_atom": 10, "magnetic_order": "none"}, "notes_on_the_results": {"notes": ["Aligned by the mean electrostatic potential, HSE06's valence-band top lies 0.25 eV below r²SCAN+rVV10's, and its conduction-band bottom 0.18 eV above r²SCAN+rVV10's, whose gap is 1.55 eV with the supercell's settings. These values leave out spin–orbit coupling, which narrows the ground state's gap by 0.24 eV. Unless it is said below, a deep level stays put while those edges move, so its depth changes by that edge's shift.", "The level (0/−2) takes more than one electron at once, but there the charge −1 lies 0.02 eV higher, so near that a negative U isn't shown.", "At a charge of +2, it has 4 Te at 2.97 Å, where Hg had 4 Te at 2.84 Å. At a charge of +1, with one unpaired electron and 86% of the atoms' spin on two Te, it has 4 Te at 2.95 to 3.37 Å, where Hg had 4 Te at 2.84 Å, and lies 0.6 Å off the site. At a charge of 0, it has 3 Te at 2.93 to 2.97 Å, where Hg had 4 Te at 2.84 Å (of which 1 Te is now 3.75 Å away), and lies 1.1 Å off the site. At a charge of −2, it has 2 Te at 2.85 to 3.15 Å and 2 Mg at 2.88 Å, where Hg had 4 Te at 2.84 Å (of which 2 Te are now 3.95 Å away), and lies 1.8 Å off the site, and one Te atom has moved 1.3 Å away from the defect's site.", "These energies put the crystal 10 meV per atom above its competing phases of other formulas, which is within the functional's error, so it is taken as level with them, which narrows the chemical potentials' range or fixes them.", "At a charge of +1 the defect can capture an electron from the conduction-band bottom, which frees 1.27 eV. The atoms then move, by 6.0 amu^½ Å in mass-weighted distance, and give 0.53 eV to phonons, so the emission peaks at 0.74 eV. Of that relaxation, 0.09 eV is the correction for the cell's size, mostly for the ions' polarisation beyond it. The motion and its forces are only those within the cell. By the forces that set off that motion, the phonons' mean energy is 18 meV, and so the Huang–Rhys factor is 29. That makes the band 0.23 eV wide at half its height in the cold, and 0.40 eV at 300 K. The two states' parabolas cross 0.26 eV up, which is the classical barrier to capture without light. Any error in HSE06's gap passes into these energies. Stiff modes rule the phonons' mean energy, so the Huang–Rhys factor is a lower bound. In our tests in GaN, this method's emission peaks were 0.15 to 0.9 eV too low.", "That near the conduction-band bottom, and at so high a charge, (0/−2) may not lie in the gap at all, given the error of the correction for the cell's size.", "At a charge of +3, where it isn't stable, the last carriers may be the band's own, which only so small a cell holds near the defect. The size correction reaches 1.7 eV, so the energy at a charge of +3 is less sure. Only the nearest neighbours are listed, so longer bonds may be left out."]}, "run_times": {"this_property": ["Our DFT code, r²SCAN single point, 2 runs (8 atoms): 6 s (128 k-points) and 9 s (32 k-points) on 4 vCPUs (AMD EPYC).", "Our DFT code, r²SCAN single point with band energies, 3 runs (8 atoms): from 5 s (32 k-points, bands at 4 k-points) to 6 s (5×5×5 k-mesh, bands at 4 k-points) on 4 vCPUs, summing to 17 s.", "Our DFT code, HSE06 single point (8 atoms, 32 k-points): 12 s on 16 vCPUs (AMD EPYC).", "Our DFT code, r²SCAN DFPT Γ-point phonons, permittivity and Born charges with their ground state (8 atoms, 54 k-points, further k-points of its own for the field's response): 3.1 min on 4 vCPUs (Intel Xeon Platinum 8488C).", "pydefect, finite-size charge corrections, 27 runs: 2 to 3 s each on 4 vCPUs (AMD EPYC), summing to 69 s.", "Its runs, timed or not, include those on the perfect crystal, and any on an element, but not those behind its hull of competing phases."]}}